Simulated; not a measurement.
{"formula": "BaLa2BeO5", "space_group": "P2_1/c", "property": "dielectric response", "method": {"name": "r²SCAN perturbation theory, at 0 K", "program": "dft", "known_error": "In our tests against measurements, in r²SCAN, electronic permittivities of main-group and closed-shell compounds were typically 4% too high (65 crystals), and static ones from 20 to 40 were 16% off (20, mostly measured at room temperature)."}, "notes": ["The indices and the reflectance, at normal incidence, hold well below the gap and above the vibrations, and the polarisability is by Clausius and Mossotti's relation. A single permittivity is a mean over directions, and the single index and the reflectance follow from the mean electronic permittivity. The principal indices are listed lowest first, and the birefringence is their spread.", "Tensors have x along a and y in the plane of a and b, and a Born tensor is that of the atom at its site's listed position, with a row for each direction of the field. An element's sites are numbered in the structure's order.", "The listed frequencies are harmonic, at Γ and transverse, with each degenerate set given once. Stability away from Γ wasn't calculated.", "The remaining notes are on the crystal's structure and ground state.", "The gap in r²SCAN is typically 20 to 30% too narrow, by our tests."], "values": {"static_permittivity": 22.0, "electronic_permittivity": 4.37, "ionic_permittivity": 17.7, "refractive_index": 2.09, "principal_refractive_indices": [2.073, 2.091, 2.107], "birefringence": 0.034, "reflectance_below_the_gap": 0.124, "electronic_polarisability_Å3_per_formula_unit": 16.0, "static_permittivity_tensor": [[19.8, 0, -0.1], [0, 22.6, 0], [-0.1, 0, 23.6]], "electronic_permittivity_tensor": [[4.43, 0, 0.02], [0, 4.3, 0], [0.02, 0, 4.38]], "born_charges_e": [{"site": "Ba", "mean": 2.76, "tensor": [[3.12, 0.07, -0.03], [0.06, 2.47, -0.05], [-0.05, -0.08, 2.71]]}, {"site": "La1", "mean": 4.11, "tensor": [[4.27, 0.08, 0.01], [0.04, 4.02, 0.1], [-0.04, 0.01, 4.03]]}, {"site": "La2", "mean": 4.03, "tensor": [[3.92, 0.04, 0.1], [0.09, 4.12, -0.09], [0.16, -0.03, 4.05]]}, {"site": "Be", "mean": 1.81, "tensor": [[1.88, -0.11, 0.06], [-0.03, 1.81, -0.01], [0.04, -0.02, 1.74]]}, {"site": "O1", "mean": -2.49, "tensor": [[-2.96, -0.02, -0.04], [-0.08, -2.35, -0.08], [-0.12, -0.1, -2.15]]}, {"site": "O2", "mean": -2.54, "tensor": [[-2.54, -0.06, -0.03], [-0.01, -2.42, 0.02], [-0.01, -0.09, -2.65]]}, {"site": "O3", "mean": -2.56, "tensor": [[-2.42, -0.02, 0.01], [-0.06, -2.62, 0.07], [0.07, 0.05, -2.63]]}, {"site": "O4", "mean": -2.68, "tensor": [[-2.55, -0.03, -0.14], [-0.05, -2.65, 0.09], [-0.18, 0.17, -2.83]]}, {"site": "O5", "mean": -2.45, "tensor": [[-2.71, 0.04, 0.06], [0.11, -2.37, -0.09], [0.13, -0.13, -2.27]]}], "infrared_active_frequencies_cm-1": [77, 86, 88, 90, 98, 100, 118, 124, 130, 134, 137, 147, 161, 163, 180, 199, 199, 216, 224, 229, 244, 249, 257, 258, 266, 268, 290, 291, 293, 298, 308, 336, 348, 351, 376, 415, 437, 445, 452, 473, 484, 512, 523, 581, 612, 629, 671, 726, 728, 746, 746], "permittivity_that_each_adds": [0.01, 0.02, 0.04, 0.0, 0.01, 0.13, 0.09, 0.08, 0.0, 0.21, 0.24, 0.35, 2.25, 0.84, 0.93, 1.88, 3.2, 0.94, 1.6, 1.52, 0.06, 0.03, 0.44, 0.96, 0.12, 0.41, 0.2, 0.07, 0.0, 0.05, 0.1, 0.06, 0.07, 0.03, 0.0, 0.0, 0.03, 0.0, 0.0, 0.0, 0.01, 0.01, 0.03, 0.11, 0.0, 0.12, 0.0, 0.13, 0.08, 0.14, 0.04], "other_optical_frequencies_cm-1": [78, 85, 92, 95, 101, 103, 113, 118, 122, 123, 126, 136, 145, 158, 161, 166, 179, 194, 195, 205, 224, 234, 239, 250, 256, 260, 264, 266, 281, 295, 304, 307, 316, 329, 359, 364, 366, 383, 400, 409, 430, 450, 468, 487, 492, 509, 578, 600, 639, 666, 737, 745, 762, 770], "highest_polar_longitudinal_frequency_cm-1": 814}, "structure": {"cell": {"a": 7.508, "b": 6.819, "c": 9.905, "beta": 90.69}, "sites": [["Ba", "4e", 0.0196, 0.0825, 0.3276], ["La", "4e", 0.2539, 0.5915, 0.4774], ["La", "4e", 0.4764, 0.083, 0.3246], ["Be", "4e", 0.259, 0.1922, 0.5969], ["O", "4e", 0.0702, 0.1938, 0.0629], ["O", "4e", 0.2747, 0.5159, 0.011], ["O", "4e", 0.275, 0.1315, 0.766], ["O", "4e", 0.2819, 0.6656, 0.7166], ["O", "4e", 0.4388, 0.1825, 0.0645]], "relaxed_in": "r²SCAN", "starting_structure": "a measured one from the Crystallography Open Database"}, "ground_state": {"method": "r²SCAN", "program": "dft", "energy_above_hull_meV_per_atom": 0, "magnetic_order": "none"}, "notes_on_the_results": {"notes": ["Of the 17.7 that the ions add to the mean permittivity, 3.20 comes from the vibration at 199 cm⁻¹ (kinetic energy 67% O and 24% La), 2.25 from that at 161 cm⁻¹ (56% O, 25% La and 16% Ba) and 1.88 from that at 199 cm⁻¹ (59% La and 34% O). The lowest vibration that adds 0.1 or more is at 100 cm⁻¹ (51% Ba and 47% La), and adds 0.13. The polar vibrations' mean frequency, weighted by what each adds and taken over inverse squares, is 195 cm⁻¹.", "The lowest optical vibration's kinetic energy is 55% La and 43% Ba, and the highest one's 82% Be and 17% O.", "The structure's symmetry forbids piezoelectricity."]}, "run_times": {"this_property": ["r²SCAN DFPT Γ-point phonons, permittivity and Born charges with their ground state (36 atoms, 24 k-points, further k-points of its own for the field's response): 3.1 min on 16 vCPUs (Intel Xeon)."]}}